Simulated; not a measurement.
{"formula": "Fe8Sn", "space_group": "I4/mmm", "property": "relaxed structure and formation energy", "method": {"name": "r²SCAN", "program": "dft", "known_error": "On magnetic metals in our tests, it missed measured formation enthalpies by 0.08 eV per atom and volumes by 2% on average. Its competing phases and elements may have used any of our builds. Put on one zero, their energies agreed within 0.13 meV per atom in nine of ten, but about one magnetic run in fifty ended in another state."}, "notes": ["A learned potential took the relaxation's first steps, and DFT finished it. No distortion of lower symmetry was looked for, except any that an order of spins or orbitals brings, so the crystal may be unstable against one.", "The values with spin–orbit coupling rest on a further run, with no atom moved and the spins started along c. All the others leave it out.", "The hull is built from a list of measured and predicted phases of these elements, in the same method. Most of those were relaxed by a learned potential and then loosely by DFT, which in a few left the potential's cell as it was.", "In our tests the cohesive energies of 22 transition metals missed by 0.4 eV per atom on average, and a compound carries its elements' errors in proportion.", "The states at the Fermi level are averaged over about 0.1 eV.", "A label such as Fe1 counts that element's sites, in the structure's order.", "The formation energy is relative to ferromagnetic bcc Fe and grey Sn.", "Our list of phases has no other structure of this formula, so none was compared.", "r²SCAN puts the magnetic metals Cr, Fe and Co too low in energy beside many of their compounds, so one that has been made can seem unstable, most of all where that element is among its competing phases. In our tests, the formation energies of CoSb, Co₂P, Zr₂Co, HfCo₂, FeGe, FeSi and Cr₃Si lay about 0.1 to 0.2 eV per atom above measured ones, but those of Pt's alloys with Cr or Fe (CrPt₃, FePt, FePt₃ and Fe₃Pt) lay about as far below. r²SCAN puts grey tin, the reference for Sn, about 0.1 eV per atom too far below white tin, the metal (against the real difference in Mehl et al., arXiv:2010.07168). So a metal's formation energy can be about 0.1 eV too high for each Sn atom, as our fit to measured intermetallics also finds, with a wide scatter. That changes its energy above the hull only where elemental Sn is a competing phase.", "r²SCAN can give a metal moments that are too large, or that the real one lacks, and can choose the wrong order."], "structure": {"cell": {"a": 7.545, "c": 4.09}, "sites": [["Fe", "8h", 0.3298, 0.3298, 0], ["Fe", "8i", 0.3426, 0, 0], ["Sn", "2a", 0, 0, 0]], "relaxed_in": "r²SCAN", "before_relaxation": {"source": "a calculated one from the Alexandria database", "space_group": "I4/mmm", "cell": {"a": 7.722, "c": 3.679}, "sites": [["Fe", "8h", 0.3179, 0.3179, 0], ["Fe", "8i", 0.3537, 0, 0], ["Sn", "2a", 0, 0, 0]]}}, "values": {"formation_energy_eV_per_atom": 0.125, "energy_above_hull_meV_per_atom": 125, "cohesive_energy_eV_per_atom": 4.38, "band_gap_eV": 0.0, "states_at_fermi_level_per_eV_per_atom": 0.69, "unenhanced_sommerfeld_coefficient_mJ_per_K2_per_mol_of_atoms": 1.62, "density_g_per_cm3": 8.07, "volume_Å3_per_atom": 12.93, "magnetic_order": "ferromagnetic", "kind_of_order_is_decided_in_this_method": true, "net_moment_μB_per_formula_unit": 21.62, "formation_energy_with_spin_orbit_eV_per_atom": 0.125, "band_gap_with_spin_orbit_eV": 0.0, "states_at_fermi_level_with_spin_orbit_per_eV_per_atom": 0.68, "dimensions_of_bonding": 3, "is_polar": false, "nearest_neighbours_Å": {"Fe–Fe": 2.38, "Fe–Sn": 2.58}, "neighbours": {"Fe1": "10 Fe at 2.49 to 2.74 Å and 2 Sn at 2.73 Å [cuboctahedron]", "Fe2": "11 Fe at 2.38 to 2.74 Å and 1 Sn at 2.58 Å [cuboctahedron]", "Sn": "12 Fe (4 at 2.58 and 8 at 2.73 Å) [cuboctahedron]"}, "lowest_mixture_of_other_formulas": [{"formula": "Fe", "share_of_atoms": 0.889}, {"formula": "Sn", "share_of_atoms": 0.111}], "energy_above_that_mixture_meV_per_atom": 125}, "run_times": {"relaxation_and_ground_state": ["The learned potential PET-OMat, first guess at the structure, which DFT may not use (9 atoms): 9 s on 4 vCPUs (AMD EPYC).", "r²SCAN single point, 9 runs (9 atoms): from 7 s (384 k-points, light settings) to 28 s (768 k-points, spin-polarised) on 4 vCPUs (AMD EPYC), summing to 2.2 min.", "r²SCAN single point, 13 runs (spin-polarised): from 9 s (9 atoms, 384 k-points, light settings) to 62 s (36 atoms, 192 k-points) on 16 vCPUs (AMD EPYC), summing to 4.0 min.", "r²SCAN relaxation, 8 runs (spin-polarised): from 10 s (9 atoms, 320 k-points, 4 steps) to 50 s (36 atoms, 5×5×5 k-mesh, 6 steps) on 16 vCPUs (AMD EPYC), summing to 3.5 min.", "r²SCAN single point with band energies (9 atoms, 768 k-points, bands at 195 k-points, spin-polarised): 21 s on 16 vCPUs (AMD EPYC).", "r²SCAN single point with density of states (9 atoms, 192 k-points, 1,536-point k-mesh for the density of states, spin-polarised): 14 s on 16 vCPUs (AMD EPYC).", "r²SCAN+SOC single point with density of states (9 atoms, 192 k-points, 1,536-point k-mesh for the density of states): 27 s on 16 vCPUs (AMD EPYC).", "Together these used 2.4 vCPU-hours."]}}